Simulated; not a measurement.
{"formula": "CuGaSeS", "space_group": "I2_12_12_1", "property": "relaxed structure and formation energy", "method": {"name": "r²SCAN", "program": "dft", "known_error": "On compounds other than oxides and halides in our tests, it missed measured formation enthalpies by 0.06 eV per atom and volumes by 1.6% on average. Its competing phases and elements may have used any of our builds. Put on one zero, their energies agreed within 0.13 meV per atom in nine of ten, but about one magnetic run in fifty ended in another state."}, "notes": ["A learned potential took the relaxation's first steps, and DFT finished it. No distortion of lower symmetry was looked for, except any that an order of spins or orbitals brings, so the crystal may be unstable against one.", "The hull is built from a list of measured and predicted phases of these elements, in the same method. Most of those were relaxed by a learned potential and then loosely by DFT, which in a few left the potential's cell as it was.", "In our tests the cohesive energies of 22 transition metals missed by 0.4 eV per atom on average, and a compound carries its elements' errors in proportion.", "The formation energy is relative to fcc Cu, α-Ga, trigonal Se and orthorhombic S₈.", "Our list of phases has no other structure of this formula, so none was compared.", "The relaxed crystal is itself among the listed phases, one from the Materials Project.", "r²SCAN puts Cu's and Ag's filled d levels too high, so such a compound's gap is typically 0.6 to 1.1 eV too narrow, and can close."], "values": {"formation_energy_eV_per_atom": -0.635, "energy_above_hull_meV_per_atom": 8, "cohesive_energy_eV_per_atom": 3.69, "band_gap_eV": 0.91, "gap_is_direct": true, "least_direct_gap_eV": 0.91, "density_g_per_cm3": 5.04, "volume_Å3_per_atom": 20.14, "magnetic_order": "none", "dimensions_of_bonding": 3, "is_polar": false, "nearest_neighbours_Å": {"Cu–S": 2.28, "Ga–S": 2.32, "Ga–Se": 2.41}, "neighbours": {"Cu": "2 S at 2.28 Å and 2 Se at 2.42 Å [CuS₂Se₂ tetrahedron, angles 103 to 117°]", "Ga": "2 S at 2.32 Å and 2 Se at 2.41 Å [GaS₂Se₂ tetrahedron]", "Se": "2 Ga at 2.41 Å and 2 Cu at 2.42 Å", "S": "2 Cu at 2.28 Å and 2 Ga at 2.32 Å"}, "shortest_distances_of_other_pairs_Å": {"Cu–Cu": 3.61, "Cu–Ga": 3.71, "Ga–Ga": 3.78}, "lowest_mixture_of_other_formulas": [{"formula": "CuGaS2", "space_group": "I-42d", "share_of_atoms": 0.5, "formation_energy_eV_per_atom": -0.712, "structure_is_from": "the Materials Project"}, {"formula": "CuGaSe2", "space_group": "I-42d", "share_of_atoms": 0.5, "formation_energy_eV_per_atom": -0.575, "structure_is_from": "the Materials Project"}], "energy_above_that_mixture_meV_per_atom": 8}, "measured": ["Measured on CuGaSSe (I-42d): band gap 2.08 eV (experimental value quoted from Samanta).", "Measured on CuGaSSe (I-42d): optical gap 1.92 eV (temperature not clearly stated, probably 77 K, absorption)."], "structure": {"cell": {"a": 5.437, "b": 5.477, "c": 10.821}, "sites": [["Cu", "4c", 0, 0.25, 0.1101], ["Ga", "4c", 0, 0.25, 0.6216], ["Se", "4a", 0.7593, 0, 0.25], ["S", "4b", 0.25, 0.9949, 0]], "relaxed_in": "r²SCAN", "before_relaxation": {"source": "a calculated one from the Materials Project", "space_group": "I2_12_12_1", "cell": {"a": 5.471, "b": 5.478, "c": 10.868}, "sites": [["Cu", "4c", 0, 0.25, 0.1138], ["Ga", "4c", 0, 0.25, 0.6196], ["Se", "4a", 0.758, 0, 0.25], ["S", "4b", 0.25, 0.9994, 0]]}}, "notes_on_the_results": {"notes": ["Through its 2 Se and 2 S, Cu shares corners with 4 Cu (Cu–S/Se–Cu 105 to 115°) and 8 Ga. Through its 2 Se and 2 S, Ga shares corners with 8 Cu and 4 Ga (Ga–S/Se–Ga 108 to 109°).", "No moments survive from a start with parallel spins.", "The band gap is direct, at Γ."]}, "run_times": {"relaxation_and_ground_state": ["The learned potential PET-MAD, first guess at the structure, which DFT may not use (8 atoms): 12 s on 4 vCPUs (AMD EPYC).", "r²SCAN single point, 3 runs (8 atoms): from 25 s (256 k-points) to 30 s (72 k-points, spin-polarised) on 4 vCPUs, summing to 82 s.", "r²SCAN relaxation (8 atoms, 128 k-points, 6 steps): 23 s on 4 vCPUs (Intel Xeon 6975P-C).", "r²SCAN single point with band energies, 2 runs (8 atoms, 128 k-points): 9 s (bands at 4 k-points) and 23 s (bands at 141 k-points) on 4 vCPUs (AMD EPYC).", "Together these used 9.9 vCPU-minutes."]}}